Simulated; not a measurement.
{"formula": "Ba2NiMnClF7", "space_group": "P2_1/m", "property": "phonon spectrum", "method": {"name": "harmonic phonons by finite displacements in r²SCAN+U", "program": "Our DFT code for the forces and phonopy 4.13 for the interpolation, with our own scripts for the force constants and sums", "known_error": "In our tests of r²SCAN, 11 of 136 crystals with a measured structure had an imaginary mode, and in 7 crystals whose lowest mode was at 20i to 73i cm⁻¹, VASP's lay within 9 cm⁻¹ of it."}, "notes": ["The force constants are from frozen waves at 8 distinct wavevectors, on a superlattice that is at least 11 Å across.", "The LO–TO splitting is from Born charges and ε∞ found by perturbation theory in our DFT code with PBEsol+U, on the crystal as relaxed in PBEsol+U, with a U of 3.9 eV on Mn and 6.2 eV on Ni, so the longitudinal modes and the highest frequency are less sure than the rest.", "The optical frequencies at Γ are without the shift of the longitudinal modes.", "The zone's boundary is listed only where a wave doubles the cell.", "The forces are those of its calculated ferrimagnetic order at 0 K.", "The dispersion's lines are in the reciprocal axes of the conventional cell, and run from Γ up to the wave that doubles the primitive cell. A point with * is interpolated, which is least sure for the lowest branches, and can make a real mode imaginary. At ζ = 0 the longitudinal modes have their shift for that direction.", "A negative frequency is an imaginary one.", "Wavevectors q are in the reciprocal axes of the conventional cell.", "The remaining notes are on the crystal's structure and ground state.", "In our tests on five chlorides and bromides, the gap in r²SCAN with a U was up to 1.5 eV too narrow. We have tested no fluoride, whose gap may be several eV too narrow.", "r²SCAN+U can choose the wrong magnetic order, or give one to a crystal that really has none."], "caution": "Some of these results are doubtful; see the notes after them.", "structure": {"cell": {"a": 7.693, "b": 5.84, "c": 8.937, "beta": 106.12}, "sites": [["Ba", "2e", 0.1628, 0.25, 0.4072], ["Ba", "2e", 0.1984, 0.25, 0.9267], ["Ni", "2e", 0.6915, 0.25, 0.833], ["Mn", "2e", 0.6654, 0.25, 0.2676], ["Cl", "2e", 0.6185, 0.25, 0.5457], ["F", "2e", 0.7608, 0.25, 0.0668], ["F", "4f", 0.1387, 0.0033, 0.6526], ["F", "4f", 0.1244, 0.508, 0.1574], ["F", "4f", 0.5149, 0.0025, 0.8371]], "relaxed_in": "r²SCAN+U (U = 2.4 eV on Ni and 1.7 eV on Mn)", "starting_structure": "a measured one from the Crystallography Open Database"}, "values": {"has_imaginary_modes": true, "most_imaginary_frequency_cm-1": -19, "most_imaginary_at": "q = (0, 0, 1/2)", "highest_frequency_cm-1": 514, "optical_frequencies_at_gamma_cm-1": [-9, 24, 56, 66, 75, 81, 82, 85, 88, 96, 99, 108, 108, 116, 117, 120, 127, 129, 129, 130, 137, 139, 142, 148, 151, 163, 178, 179, 182, 187, 190, 191, 196, 206, 208, 208, 210, 210, 214, 220, 223, 227, 233, 243, 249, 252, 252, 253, 257, 265, 268, 284, 291, 294, 300, 308, 324, 361, 361, 362, 366, 405, 407, 429, 432, 434, 445, 499, 500], "highest_longitudinal_frequency_at_gamma_cm-1": 513, "frequencies_at_zone_boundary_cm-1": {"q = (0, 0, 1/2)": [-19, 28, 38, 43, 50, 54, 73, 75, 84, 87, 89, 90, 91, 98, 101, 105, 115, 119, 119, 120, 126, 133, 136, 137, 141, 146, 154, 164, 166, 176, 176, 177, 180, 186, 190, 199, 204, 206, 210, 211, 217, 220, 228, 231, 233, 233, 245, 246, 251, 252, 255, 264, 267, 286, 292, 294, 295, 300, 309, 329, 360, 362, 364, 386, 403, 414, 427, 432, 434, 466, 495, 508], "q = (1/2, 0, 0)": [13, 28, 36, 47, 52, 53, 63, 65, 82, 83, 84, 87, 97, 105, 105, 108, 113, 119, 124, 124, 129, 133, 134, 134, 141, 143, 147, 158, 163, 178, 182, 185, 185, 188, 188, 193, 206, 210, 210, 214, 218, 222, 223, 225, 230, 231, 239, 243, 252, 252, 259, 261, 264, 266, 270, 303, 310, 313, 318, 328, 358, 362, 366, 370, 403, 416, 432, 435, 441, 447, 500, 514], "q = (1/2, 0, 1/2)": [13, 24, 53, 59, 61, 62, 64, 72, 75, 84, 85, 85, 96, 102, 110, 112, 112, 116, 116, 118, 129, 131, 134, 136, 145, 148, 154, 156, 163, 169, 179, 179, 186, 186, 200, 200, 202, 207, 209, 210, 216, 225, 225, 226, 228, 230, 240, 245, 248, 251, 257, 259, 270, 271, 281, 300, 310, 311, 313, 327, 356, 359, 361, 373, 408, 410, 433, 435, 437, 463, 500, 510], "q = (1/2, 1/2, 0)": [55, 55, 66, 66, 74, 74, 76, 76, 85, 85, 87, 87, 104, 104, 110, 110, 118, 118, 122, 122, 130, 130, 138, 138, 152, 152, 155, 155, 166, 166, 182, 182, 186, 186, 193, 193, 209, 209, 216, 216, 220, 220, 227, 227, 234, 234, 241, 241, 245, 245, 259, 259, 261, 261, 285, 285, 308, 308, 342, 342, 345, 345, 393, 393, 396, 396, 416, 416, 479, 479, 480, 480], "q = (1/2, 1/2, 1/2)": [55, 55, 63, 63, 73, 73, 83, 83, 94, 94, 96, 96, 99, 99, 109, 109, 115, 115, 121, 121, 129, 129, 138, 138, 147, 147, 158, 158, 170, 170, 177, 177, 183, 183, 192, 192, 210, 210, 217, 217, 224, 224, 230, 230, 234, 234, 242, 242, 245, 245, 251, 251, 271, 271, 279, 279, 302, 302, 333, 333, 359, 359, 388, 388, 396, 396, 418, 418, 472, 472, 491, 491], "q = (0, 1/2, 1/2)": [57, 57, 61, 61, 73, 73, 79, 79, 91, 91, 94, 94, 101, 101, 106, 106, 114, 114, 123, 123, 129, 129, 143, 143, 146, 146, 155, 155, 175, 175, 179, 179, 182, 182, 186, 186, 204, 204, 212, 212, 225, 225, 229, 229, 233, 233, 241, 241, 244, 244, 261, 261, 265, 265, 287, 287, 305, 305, 339, 339, 357, 357, 382, 382, 392, 392, 416, 416, 476, 476, 493, 493], "q = (0, 1/2, 0)": [58, 58, 69, 69, 71, 71, 75, 75, 83, 83, 96, 96, 101, 101, 108, 108, 111, 111, 117, 117, 134, 134, 137, 137, 151, 151, 156, 156, 166, 166, 178, 178, 190, 190, 192, 192, 201, 201, 206, 206, 226, 226, 228, 228, 233, 233, 242, 242, 254, 254, 256, 256, 267, 267, 286, 286, 305, 305, 343, 343, 355, 355, 385, 385, 391, 391, 414, 414, 480, 480, 488, 488]}, "dispersion_cm-1": {"(ζ, 0, 0)": {"ζ = 0": [-9, 0, 0, 0, 24, 56, 67, 75, 81, 82, 85, 92, 96, 108, 108, 116, 117, 119, 127, 128, 129, 130, 133, 137, 139, 142, 148, 151, 163, 179, 181, 182, 187, 190, 195, 196, 208, 208, 209, 210, 213, 214, 220, 223, 233, 233, 243, 249, 252, 252, 253, 257, 265, 268, 291, 294, 296, 308, 324, 326, 361, 362, 366, 372, 407, 423, 429, 432, 434, 448, 500, 514], "ζ = 1/12*": [-10, 7, 10, 16, 25, 56, 66, 74, 80, 82, 85, 93, 95, 108, 108, 114, 116, 120, 127, 128, 130, 130, 132, 137, 139, 142, 148, 151, 163, 179, 181, 182, 187, 190, 195, 196, 207, 209, 210, 210, 214, 214, 220, 223, 232, 234, 244, 248, 248, 254, 255, 257, 264, 268, 289, 295, 299, 309, 323, 327, 361, 362, 365, 372, 406, 422, 430, 432, 434, 448, 500, 514], "ζ = 1/4*": [-3, 21, 23, 32, 46, 54, 61, 69, 77, 82, 87, 88, 97, 106, 108, 113, 115, 123, 125, 126, 129, 130, 133, 136, 140, 142, 148, 154, 164, 179, 181, 181, 187, 188, 193, 195, 206, 209, 210, 214, 215, 217, 220, 224, 229, 237, 241, 243, 248, 256, 259, 260, 261, 267, 281, 298, 306, 309, 321, 328, 361, 362, 362, 372, 405, 418, 432, 435, 436, 448, 500, 514], "ζ = 1/2": [13, 28, 36, 47, 52, 53, 63, 65, 82, 83, 84, 87, 97, 105, 105, 108, 113, 119, 124, 124, 129, 133, 134, 134, 141, 143, 147, 158, 163, 178, 182, 185, 185, 188, 188, 193, 206, 210, 210, 214, 218, 222, 223, 225, 230, 231, 239, 243, 252, 252, 259, 261, 264, 266, 270, 303, 310, 313, 318, 328, 358, 362, 366, 370, 403, 416, 432, 435, 441, 447, 500, 514]}, "(0, ζ, 0)": {"ζ = 0": [-9, 0, 0, 0, 35, 56, 66, 75, 81, 84, 85, 88, 96, 99, 108, 109, 116, 117, 120, 129, 129, 130, 137, 139, 142, 146, 148, 151, 168, 179, 180, 182, 187, 190, 191, 196, 206, 208, 210, 210, 211, 220, 223, 227, 233, 233, 243, 249, 252, 253, 257, 265, 268, 268, 284, 291, 300, 308, 317, 324, 361, 362, 362, 366, 405, 407, 429, 432, 445, 484, 499, 500], "ζ = 1/4*": [34, 39, 57, 62, 63, 69, 73, 75, 80, 81, 82, 83, 91, 100, 106, 109, 115, 116, 117, 118, 128, 135, 141, 145, 147, 150, 152, 158, 170, 173, 175, 182, 184, 188, 192, 194, 195, 206, 208, 212, 215, 221, 222, 232, 237, 242, 244, 246, 248, 250, 252, 263, 270, 271, 279, 288, 302, 315, 326, 331, 352, 358, 374, 377, 398, 402, 420, 426, 459, 485, 494, 494], "ζ = 1/2": [58, 58, 69, 69, 71, 71, 75, 75, 83, 83, 96, 96, 101, 101, 108, 108, 111, 111, 117, 117, 134, 134, 137, 137, 151, 151, 156, 156, 166, 166, 178, 178, 190, 190, 192, 192, 201, 201, 206, 206, 226, 226, 228, 228, 233, 233, 242, 242, 254, 254, 256, 256, 267, 267, 286, 286, 305, 305, 343, 343, 355, 355, 385, 385, 391, 391, 414, 414, 480, 480, 488, 488]}, "(0, 0, ζ)": {"ζ = 0": [-9, 0, 0, 0, 24, 56, 67, 75, 81, 82, 85, 89, 96, 106, 108, 108, 116, 117, 120, 127, 129, 130, 132, 137, 139, 142, 150, 151, 163, 179, 180, 182, 187, 190, 196, 198, 206, 208, 208, 210, 214, 220, 223, 227, 233, 242, 243, 249, 252, 252, 257, 264, 268, 278, 291, 294, 299, 307, 308, 324, 361, 362, 366, 385, 407, 412, 429, 432, 434, 460, 500, 500], "ζ = 1/4*": [-16, 21, 25, 29, 46, 55, 69, 71, 78, 82, 84, 93, 97, 99, 110, 111, 111, 119, 120, 123, 126, 135, 135, 135, 138, 139, 152, 160, 165, 177, 179, 180, 184, 187, 193, 201, 204, 206, 211, 211, 216, 218, 227, 228, 234, 236, 246, 249, 250, 252, 256, 264, 268, 282, 291, 295, 297, 303, 309, 327, 361, 362, 365, 386, 404, 414, 428, 432, 434, 463, 496, 506], "ζ = 1/2": [-19, 28, 38, 43, 50, 54, 73, 75, 84, 87, 89, 90, 91, 98, 101, 105, 115, 119, 119, 120, 126, 133, 136, 137, 141, 146, 154, 164, 166, 176, 176, 177, 180, 186, 190, 199, 204, 206, 210, 211, 217, 220, 228, 231, 233, 233, 245, 246, 251, 252, 255, 264, 267, 286, 292, 294, 295, 300, 309, 329, 360, 362, 364, 386, 403, 414, 427, 432, 434, 466, 495, 508]}}, "density_of_states": {"bin_width_cm-1": 40, "percent_of_modes": [1, 10, 15, 12, 13, 14, 11, 6, 4, 5, 5, 2, 3], "percent_imaginary": 0.1}, "mean_frequency_cm-1": null, "zero_point_energy_meV_per_atom": null, "vibrational_entropy_J_per_K_mol_atoms": null, "isochoric_heat_capacity_J_per_K_mol_atoms": null}, "ground_state": {"method": "r²SCAN+U", "program": "our DFT code", "energy_above_hull_meV_per_atom": 0, "magnetic_order": "ferrimagnetic", "kind_of_order_is_decided_in_this_method": false}, "notes_on_the_results": {"notes": ["There are imaginary modes at 2 of the 8 wavevectors that were calculated. The lowest calculated mode is 19i cm⁻¹ at q = (0, 0, 1/2). It has 89% of its kinetic energy on F. F moves furthest. So the crystal would probably distort at 0 K, unless zero-point motion prevents it. Heat can make such a structure stable, which harmonic phonons can't show.", "The sums over the modes don't count as values, since they need every mode to be real. With every imaginary mode taken as a real one of the same size, the sums over the zone give a mean frequency of 214 cm⁻¹, a zero-point energy of 39.8 meV per atom, and at 298 K an entropy of 29.8 and a heat capacity of 22.4 J/(K·mol of atoms).", "The remaining notes are on the crystal's structure and ground state.", "The magnetic order is undecided, since the lowest states are too close to rank with confidence."]}, "run_times": {"this_property": ["Our DFT code, r²SCAN+U single point, 182 runs (spin-polarised): from 21 s (24 atoms, 64 k-points) to 2.2 min (48 atoms, 32 k-points) on 16 vCPUs, summing to 3.2 h.", "Our DFT code, PBEsol+U single point (24 atoms, 24 k-points, spin-polarised): 24 s on 4 vCPUs (AMD EPYC).", "Our DFT code, PBEsol+U single point (24 atoms, 120 k-points, spin-polarised): 18 s on 16 vCPUs (AMD EPYC).", "Our DFT code, PBEsol+U relaxation (24 atoms, 24 k-points, spin-polarised, 6 steps): 14 s on 16 vCPUs (AMD EPYC).", "Our DFT code, PBEsol+U single point with band energies, 2 runs (24 atoms, 120 k-points, spin-polarised): 23 s (bands at 5 k-points) and 74 s (bands at 85 k-points) on 16 vCPUs (AMD EPYC).", "Our DFT code, PBEsol+U DFPT permittivity and Born charges with their ground state (24 atoms, 24 k-points, further k-points of its own for the field's response, spin-polarised): 58 s on 16 vCPUs (AMD EPYC).", "phonopy, phonon spectrum and thermal properties from given force constants (24 atoms): 8 s on 4 vCPUs (AMD EPYC).", "phonopy, phonon density of states from given force constants (24 atoms): 4 s on 4 vCPUs (AMD EPYC).", "phonopy, phonon dispersion from given force constants (24 atoms): 3 s on 4 vCPUs (AMD EPYC).", "Together these used 53 vCPU-hours."]}}